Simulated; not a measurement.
{"formula": "TiSnSe2", "space_group": "P6_3/mmc", "property": "relaxed structure and formation energy", "method": {"name": "r²SCAN", "program": "dft", "known_error": "On compounds other than oxides and halides in our tests, it missed measured formation enthalpies by 0.06 eV per atom and volumes by 1.6% on average. Its competing phases and elements may have used any of our builds. Put on one zero, their energies agreed within 0.13 meV per atom in nine of ten, but about one magnetic run in fifty ended in another state."}, "notes": ["A learned potential took the relaxation's first steps, and DFT finished it. No distortion of lower symmetry was looked for, except any that an order of spins or orbitals brings, so the crystal may be unstable against one.", "The values with spin–orbit coupling rest on a further run, with no atom moved and the spins started along c. All the others leave it out.", "The hull is built from a list of measured and predicted phases of these elements, in the same method. Most of those were relaxed by a learned potential and then loosely by DFT, which in a few left the potential's cell as it was.", "In our tests the cohesive energies of 22 transition metals missed by 0.4 eV per atom on average, and a compound carries its elements' errors in proportion.", "The states at the Fermi level are averaged over about 0.1 eV.", "Our list of phases has no other structure of this formula, so none was compared.", "Without a U, r²SCAN can turn an insulating sulfide or selenide with moments into a metal, as r²SCAN did GaV₄S₈ in our tests, though most such metals had no gap in HSE06 either.", "r²SCAN can give a metal moments that are too large, or that the real one lacks, and can choose the wrong order."], "caution": "Some of these results are doubtful; see the notes after them.", "structure": {"cell": {"a": 3.501, "c": 18.027}, "sites": [["Ti", "2c", "1/3", "2/3", 0.25], ["Sn", "2a", 0, 0, 0], ["Se", "4e", 0, 0, 0.1623]], "relaxed_in": "r²SCAN", "before_relaxation": {"source": "a calculated one from the Alexandria database", "space_group": "P6_3/mmc", "cell": {"a": 3.508, "c": 18.187}, "sites": [["Ti", "2c", "1/3", "2/3", 0.25], ["Sn", "2a", 0, 0, 0], ["Se", "4e", 0, 0, 0.1625]]}}, "values": {"formation_energy_eV_per_atom": -0.888, "energy_above_hull_meV_per_atom": 85, "cohesive_energy_eV_per_atom": 4.14, "band_gap_eV": 0.0, "states_at_fermi_level_per_eV_per_atom": 0.4, "unenhanced_sommerfeld_coefficient_mJ_per_K2_per_mol_of_atoms": 0.94, "density_g_per_cm3": 5.63, "volume_Å3_per_atom": 23.92, "magnetic_order": "ferromagnetic", "kind_of_order_is_decided_in_this_method": false, "net_moment_μB_per_formula_unit": 0.69, "formation_energy_with_spin_orbit_eV_per_atom": -0.885, "band_gap_with_spin_orbit_eV": 0.0, "states_at_fermi_level_with_spin_orbit_per_eV_per_atom": 0.4, "dimensions_of_bonding": 3, "is_polar": false, "nearest_neighbours_Å": {"Ti–Se": 2.57, "Sn–Se": 2.93}, "neighbours": {"Ti": "6 Se at 2.57 Å [TiSe₆ trigonal prism]", "Sn": "2 Se at 2.93 Å (180° apart) and 6 Sn at 3.50 Å", "Se": "3 Ti at 2.57 Å and 1 Sn at 2.93 Å"}, "shortest_distances_of_other_pairs_Å": {"Ti–Ti": 3.5}, "lowest_mixture_of_other_formulas": [{"formula": "TiSe2", "space_group": "P-3m1", "share_of_atoms": 0.75, "formation_energy_eV_per_atom": -1.297, "structure_is_from": "the Materials Project"}, {"formula": "Sn", "share_of_atoms": 0.25}], "energy_above_that_mixture_meV_per_atom": 85}, "notes_on_the_results": {"notes": ["Through its 6 Se, Ti shares edges with 6 Ti. That count leaves out Sn.", "The formation energy is relative to ω-Ti (lower in r²SCAN than its usual form), grey Sn and trigonal Se.", "The magnetic order is undecided, since the lowest states are too close to rank with confidence."]}, "run_times": {"relaxation_and_ground_state": ["The learned potential PET-MAD, first guess at the structure, which DFT may not use (8 atoms): 10 s on 4 vCPUs (Intel Xeon).", "r²SCAN single point, 6 runs (8 atoms): from 8 s (200 k-points, light settings) to 29 s (588 k-points, spin-polarised) on 4 vCPUs (Intel Xeon), summing to 1.8 min.", "r²SCAN single point, 8 runs (spin-polarised): from 6 s (16 atoms, 100 k-points, light settings) to 51 s (32 atoms, 72 k-points, light settings) on 16 vCPUs, summing to 2.6 min.", "r²SCAN relaxation (8 atoms, 363 k-points, spin-polarised, 5 steps): 7 s on 16 vCPUs (Intel Xeon).", "r²SCAN single point with band energies (8 atoms, 784 k-points, bands at 135 k-points, spin-polarised): 16 s on 16 vCPUs (Intel Xeon).", "r²SCAN single point with density of states (8 atoms, 128 k-points, 1,024-point k-mesh for the density of states, spin-polarised): 8 s on 16 vCPUs (AMD EPYC).", "r²SCAN+SOC single point with density of states (8 atoms, 128 k-points, 1,024-point k-mesh for the density of states): 25 s on 16 vCPUs (Intel Xeon).", "Together these used 64 vCPU-minutes."]}}